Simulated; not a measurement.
{"formula": "BaP10", "space_group": "Cmc2_1", "property": "point defect", "of": {"defect": "Ba vacancy"}, "method": {"name": "HSE06 supercell at one k-point, with the atoms held where r²SCAN left them after a search in PBEsol, and corrected for its size", "program": "VASP 6.6.1, with our DFT code for the band gap and the permittivities, and pydefect 0.10.1 for the correction", "known_error": "This sort of defect wasn't checked systematically, but donors' levels deeper than 0.1 eV were 0.3 eV from measured ones on average, and anion vacancies' 0.5 eV."}, "notes": ["Charges from +4 to −2 were calculated, in a supercell of 66 atoms whose images lie 11.7 Å apart. There, at one mean-value k-point, away from Γ, VASP relaxed 19 defect structures with PBEsol, and then, with r²SCAN, the best at each charge that the defect held. A relaxation stops, often at its first step in the second functional, once it is predicted to gain under 4 meV more in the first or 8 meV in the second, and that gain is counted. One that runs out of steps may have up to 50 meV left. The size correction (after Kumagai and Oba) uses a static permittivity of 10.1 to 14.3 by axis.", "Each charge's spin was chosen at a k-point that splits degenerate levels, and in PBEsol unless another came close there, so a higher one may be the true one.", "The remaining notes are on the crystal's structure and ground state.", "The gap in r²SCAN is typically 20 to 30% too narrow, by our tests."], "caution": "Some of these results are doubtful; see the notes after them.", "values": {"host_band_gap_eV": 1.95, "stable_charges": [0, -1, -2], "further_charges_may_be_stable": true, "transition_levels": [{"charges": "0/-1", "above_valence_band_eV": null, "below_conduction_band_eV": null}, {"charges": "-1/-2", "above_valence_band_eV": 0.59, "below_conduction_band_eV": 1.36}]}, "structure": {"cell": {"a": 6.485, "b": 12.864, "c": 12.119}, "sites": [["Ba", "4a", 0, 0.1868, 0], ["P", "4a", 0, 0.0682, 0.4482], ["P", "4a", 0, 0.0907, 0.726], ["P", "4a", 0, 0.1879, 0.5779], ["P", "4a", 0, 0.3901, 0.4005], ["P", "4a", 0, 0.4087, 0.2234], ["P", "4a", 0, 0.4471, 0.9404], ["P", "8b", 0.2453, 0.3746, 0.8409], ["P", "8b", 0.2496, 0.0228, 0.1906]], "relaxed_in": "r²SCAN", "starting_structure": "a calculated one from the Materials Project"}, "ground_state": {"method": "r²SCAN", "program": "our DFT code", "energy_above_hull_meV_per_atom": 0, "magnetic_order": "none"}, "notes_on_the_results": {"notes": ["VASP then ran HSE06 on four of the defect's structures and on the perfect cell, with the atoms held. Those are the states that were stable in r²SCAN or might become so, and the hybrid hasn't tested any other charge. The valence-band top is the perfect cell's highest level, moved by r²SCAN's step from its k-point to the true top, and the gap of 1.9 eV is HSE06's by our DFT code.", "A carrier is widely spread in the hybrid. In so small a cell its exchange with itself and the size correction then make its level too deep, so that isn't settled. In our tests such acceptors came out 0.15 to 0.35 eV deeper than measured.", "A charge of +1 isn't counted, since its last carriers are probably the band's own, which only so small a cell holds near the defect.", "As the Fermi level rises through the gap, the defect's charge seems to go from +1 to 0, then −1, then −2. (+1/0) isn't settled, and came out 0.01 eV above the valence-band top and 1.94 eV below the conduction-band bottom. (0/−1) isn't settled, and came out 0.42 eV above the valence-band top and 1.53 eV below the conduction-band bottom. (−1/−2) lies 0.59 eV above the valence-band top and 1.36 eV below the conduction-band bottom.", "Counting from the valence-band top, the study from r²SCAN's energies, in the same gap, has (0/−1) at 0.17 eV; (−1/−2) at 0.37 eV.", "At a charge of 0, with two unpaired electrons and 60% of the atoms' spin on two P, its 12 nearest P (at first 3.34 to 3.93 Å away) move by up to 0.2 Å outwards and 0.2 Å inwards. At a charge of −1, with one unpaired electron and 57% of the atoms' spin on one P, its 12 nearest P (at first 3.34 to 3.93 Å away) move by up to 0.2 Å outwards and 0.2 Å inwards. At a charge of +1, with three unpaired electrons and 50% of the atoms' spin on three P, its 12 nearest P (at first 3.34 to 3.93 Å away) move by up to 0.3 Å outwards and 0.3 Å inwards. At a charge of −2, its 12 nearest P (at first 3.34 to 3.93 Å away) move by up to 0.1 Å outwards and 0.2 Å inwards.", "At a charge of +1, 0 and −1 a carrier has a wide orbital, which in so small a cell gains up to 0.09 eV too much by exchange with itself, so it may be bound that much less.", "The study in r²SCAN has these doubts, which the hybrid hasn't tested. Two or more of the vacancy's holes can bond the anions around it in many ways, and the search began from few of those. In our tests on cations' vacancies a wider one lowered some states by over 1 eV, and changed the stable charges of 25 of 38, mostly by adding a positive one low in the gap. So at the charges that hold that many holes the energy may be too high, and a stable charge or a level may be missing or wrong."]}, "run_times": {"this_property": ["Our DFT code, r²SCAN single point (22 atoms, 24 k-points): 17 s on 4 vCPUs (Intel Xeon 6975P-C).", "Our DFT code, HSE06 single point with band energies (22 atoms, 75 k-points, bands at 5 k-points): 7.6 min on 32 vCPUs (Intel Xeon).", "Our DFT code, r²SCAN single point with band energies (22 atoms, 75 k-points, bands at 4 k-points): 14 s on 4 vCPUs (AMD EPYC 9R45).", "Our DFT code, r²SCAN DFPT Γ-point phonons, permittivity and Born charges with their ground state (22 atoms, 48 k-points, further k-points of its own for the field's response): 2.4 min on 16 vCPUs (AMD EPYC).", "pydefect, finite-size charge corrections, 24 runs: 2 to 4 s each on 4 vCPUs, summing to 69 s.", "Its runs, timed or not, include those on the perfect crystal, and the semilocal search for the defect's structures."]}}